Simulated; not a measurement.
{"formula": "YO(NO3)", "space_group": "Pcca", "property": "shifts of the vibrations at Γ with pressure", "method": {"name": "harmonic modes at Γ, from force constants by displacements in r²SCAN+rVV10, in cells with 2% less and more volume, with the shape and atoms relaxed", "program": "The DFT code, with our own scripts for the modes and their slopes", "known_error": "In our tests on 14 insulators without moments, half of 62 measured slopes, all under 10 cm⁻¹ per GPa, were met within 0.4, and nine in ten within 1.1."}, "notes": ["A Grüneisen parameter is −d ln ν/d ln V, and a slope is that times the frequency over the bulk modulus, both at zero pressure and 0 K.", "In our tests, two codes' Grüneisen parameters differed by up to 0.15 for lines above 170 cm⁻¹, and mostly by up to 0.4 for those from 90 to 150, and none under 90 was compared. For a line near 90 cm⁻¹ that pressure softens fast, they were −5.9 and −4.4.", "Polar modes are taken at their transverse frequencies.", "The remaining notes are on the crystal's structure and ground state.", "The gap in r²SCAN+rVV10 is typically 20 to 30% too narrow, by our tests."], "caution": "The crystal's structure or ground state is in some doubt; see the notes after the results.", "structure": {"cell": {"a": 5.449, "b": 9.186, "c": 5.45}, "sites": [["Y", "4c", 0, 0.1228, 0.25], ["N", "4c", 0, 0.6435, 0.25], ["O", "4c", 0, 0.5136, 0.25], ["O", "4d", 0.25, 0, 0.0105], ["O", "8f", 0.1404, 0.2823, 0.8926]], "relaxed_in": "r²SCAN+rVV10", "starting_structure": "a calculated one from the Alexandria database"}, "values": {"highest_mode_slope_cm-1_per_GPa": -1.6, "highest_mode_gruneisen_parameter": -0.06, "least_gruneisen_parameter_of_modes_from_50_cm-1": -0.06, "modes": [{"frequency_cm-1": 60, "symmetry": "B3u", "allowed_in": "infrared", "gruneisen_parameter": 8.5, "slope_cm-1_per_GPa": 8.8, "kinetic_energy_and_motion": "O 86%"}, {"frequency_cm-1": 94, "symmetry": "B3g", "allowed_in": "Raman", "gruneisen_parameter": 1.4, "slope_cm-1_per_GPa": 2.4, "kinetic_energy_and_motion": "O 79%; shifts NO₃ groups"}, {"frequency_cm-1": 103, "symmetry": "B1g", "allowed_in": "Raman", "gruneisen_parameter": 3.1, "slope_cm-1_per_GPa": 5.5, "kinetic_energy_and_motion": "O 80%; shifts NO₃ groups"}, {"frequency_cm-1": 108, "symmetry": "B3u", "allowed_in": "infrared", "gruneisen_parameter": 1.3, "slope_cm-1_per_GPa": 2.5, "kinetic_energy_and_motion": "O 64%, Y 24%; shifts NO₃ groups"}, {"frequency_cm-1": 113, "symmetry": "B1u", "allowed_in": "infrared", "gruneisen_parameter": 1.6, "slope_cm-1_per_GPa": 3.1, "kinetic_energy_and_motion": "O 59%, Y 28%; shifts NO₃ groups"}, {"frequency_cm-1": 113, "symmetry": "B3g", "allowed_in": "Raman", "gruneisen_parameter": 6.2, "slope_cm-1_per_GPa": 12.1, "kinetic_energy_and_motion": "O 93%; turns NO₃ groups"}, {"frequency_cm-1": 124, "symmetry": "B1u", "allowed_in": "infrared", "gruneisen_parameter": 3.1, "slope_cm-1_per_GPa": 6.8, "kinetic_energy_and_motion": "O 95%; turns NO₃ groups"}, {"frequency_cm-1": 130, "symmetry": "B3u", "allowed_in": "infrared", "gruneisen_parameter": 4.5, "slope_cm-1_per_GPa": 10.0, "kinetic_energy_and_motion": "O 95%; turns NO₃ groups"}, {"frequency_cm-1": 155, "symmetry": "B2g", "allowed_in": "Raman", "gruneisen_parameter": 1.5, "slope_cm-1_per_GPa": 4.1, "kinetic_energy_and_motion": "O 60%, Y 25%; shifts NO₃ groups"}, {"frequency_cm-1": 159, "symmetry": "B3g", "allowed_in": "Raman", "gruneisen_parameter": 0.9, "slope_cm-1_per_GPa": 2.4, "kinetic_energy_and_motion": "Y 92%"}, {"frequency_cm-1": 165, "symmetry": "B3u", "allowed_in": "infrared", "gruneisen_parameter": 1.2, "slope_cm-1_per_GPa": 3.3, "kinetic_energy_and_motion": "Y 88%"}, {"frequency_cm-1": 172, "symmetry": "B1g", "allowed_in": "Raman", "gruneisen_parameter": 0.57, "slope_cm-1_per_GPa": 1.7, "kinetic_energy_and_motion": "Y 85%, O 15%"}, {"frequency_cm-1": 172, "symmetry": "Au", "allowed_in": "neither Raman nor infrared", "gruneisen_parameter": 0.82, "slope_cm-1_per_GPa": 2.4, "kinetic_energy_and_motion": "Y 65%, O 29%"}, {"frequency_cm-1": 175, "symmetry": "B3g", "allowed_in": "Raman", "gruneisen_parameter": 0.65, "slope_cm-1_per_GPa": 2.0, "kinetic_energy_and_motion": "Y 82%, O 16%"}, {"frequency_cm-1": 181, "symmetry": "Ag", "allowed_in": "Raman", "gruneisen_parameter": 2.73, "slope_cm-1_per_GPa": 8.6, "kinetic_energy_and_motion": "O 62%, Y 21%, N 17%; shifts NO₃ groups"}, {"frequency_cm-1": 181, "symmetry": "B2g", "allowed_in": "Raman", "gruneisen_parameter": 1.05, "slope_cm-1_per_GPa": 3.3, "kinetic_energy_and_motion": "Y 73%, O 21%"}, {"frequency_cm-1": 182, "symmetry": "B1g", "allowed_in": "Raman", "gruneisen_parameter": 2.64, "slope_cm-1_per_GPa": 8.3, "kinetic_energy_and_motion": "O 81%; stretches Y–O"}, {"frequency_cm-1": 184, "symmetry": "Au", "allowed_in": "neither Raman nor infrared", "gruneisen_parameter": 1.52, "slope_cm-1_per_GPa": 4.8, "kinetic_energy_and_motion": "O 52%, Y 34%; shifts NO₃ groups"}, {"frequency_cm-1": 188, "symmetry": "B2u", "allowed_in": "infrared", "gruneisen_parameter": 0.55, "slope_cm-1_per_GPa": 1.8, "kinetic_energy_and_motion": "O 55%, Y 34%; shifts NO₃ groups"}, {"frequency_cm-1": 190, "symmetry": "B3g", "allowed_in": "Raman", "gruneisen_parameter": 2.85, "slope_cm-1_per_GPa": 9.4, "kinetic_energy_and_motion": "O 74%, N 17%; shifts NO₃ groups"}, {"frequency_cm-1": 195, "symmetry": "B2u", "allowed_in": "infrared", "gruneisen_parameter": 2.42, "slope_cm-1_per_GPa": 8.2, "kinetic_energy_and_motion": "O 96%; turns NO₃ groups"}, {"frequency_cm-1": 202, "symmetry": "B3u", "allowed_in": "infrared", "gruneisen_parameter": 2.16, "slope_cm-1_per_GPa": 7.5, "kinetic_energy_and_motion": "O 81%; stretches Y–O"}, {"frequency_cm-1": 204, "symmetry": "B1u", "allowed_in": "infrared", "gruneisen_parameter": 2.37, "slope_cm-1_per_GPa": 8.4, "kinetic_energy_and_motion": "O 87%; turns NO₃ groups"}, {"frequency_cm-1": 205, "symmetry": "Ag", "allowed_in": "Raman", "gruneisen_parameter": 2.67, "slope_cm-1_per_GPa": 9.5, "kinetic_energy_and_motion": "O 98%; turns NO₃ groups"}, {"frequency_cm-1": 225, "symmetry": "B1g", "allowed_in": "Raman", "gruneisen_parameter": 1.87, "slope_cm-1_per_GPa": 7.3, "kinetic_energy_and_motion": "O 83%, N 17%; shifts NO₃ groups"}, {"frequency_cm-1": 230, "symmetry": "B1u", "allowed_in": "infrared", "gruneisen_parameter": 1.66, "slope_cm-1_per_GPa": 6.6, "kinetic_energy_and_motion": "O 87%"}, {"frequency_cm-1": 233, "symmetry": "B3g", "allowed_in": "Raman", "gruneisen_parameter": 1.53, "slope_cm-1_per_GPa": 6.2, "kinetic_energy_and_motion": "O 91%; turns NO₃ groups"}, {"frequency_cm-1": 254, "symmetry": "B1g", "allowed_in": "Raman", "gruneisen_parameter": 1.5, "slope_cm-1_per_GPa": 6.6, "kinetic_energy_and_motion": "O 86%; turns NO₃ groups"}, {"frequency_cm-1": 270, "symmetry": "B1u", "allowed_in": "infrared", "gruneisen_parameter": 0.46, "slope_cm-1_per_GPa": 2.2, "kinetic_energy_and_motion": "Y 94%"}, {"frequency_cm-1": 277, "symmetry": "B1g", "allowed_in": "Raman", "gruneisen_parameter": 0.49, "slope_cm-1_per_GPa": 2.4, "kinetic_energy_and_motion": "Y 89%"}, {"frequency_cm-1": 278, "symmetry": "B2g", "allowed_in": "Raman", "gruneisen_parameter": 1.2, "slope_cm-1_per_GPa": 5.8, "kinetic_energy_and_motion": "O 100%; turns NO₃ groups"}, {"frequency_cm-1": 280, "symmetry": "Au", "allowed_in": "neither Raman nor infrared", "gruneisen_parameter": 1.33, "slope_cm-1_per_GPa": 6.4, "kinetic_energy_and_motion": "O 99%; turns NO₃ groups"}, {"frequency_cm-1": 280, "symmetry": "Ag", "allowed_in": "Raman", "gruneisen_parameter": 0.76, "slope_cm-1_per_GPa": 3.7, "kinetic_energy_and_motion": "Y 66%, O 30%; stretches Y–O"}, {"frequency_cm-1": 321, "symmetry": "B2u", "allowed_in": "infrared", "gruneisen_parameter": 0.67, "slope_cm-1_per_GPa": 3.7, "kinetic_energy_and_motion": "O 99%; stretches Y–O"}, {"frequency_cm-1": 327, "symmetry": "B3u", "allowed_in": "infrared", "gruneisen_parameter": 0.67, "slope_cm-1_per_GPa": 3.8, "kinetic_energy_and_motion": "O 90%; stretches Y–O"}, {"frequency_cm-1": 345, "symmetry": "Ag", "allowed_in": "Raman", "gruneisen_parameter": 0.67, "slope_cm-1_per_GPa": 4.0, "kinetic_energy_and_motion": "O 87%; stretches Y–O"}, {"frequency_cm-1": 369, "symmetry": "B3g", "allowed_in": "Raman", "gruneisen_parameter": 0.66, "slope_cm-1_per_GPa": 4.2, "kinetic_energy_and_motion": "O 96%; stretches Y–O"}, {"frequency_cm-1": 379, "symmetry": "B2g", "allowed_in": "Raman", "gruneisen_parameter": 0.57, "slope_cm-1_per_GPa": 3.7, "kinetic_energy_and_motion": "O 99%; stretches Y–O"}, {"frequency_cm-1": 383, "symmetry": "B1u", "allowed_in": "infrared", "gruneisen_parameter": 0.68, "slope_cm-1_per_GPa": 4.5, "kinetic_energy_and_motion": "O 82%, Y 17%; stretches Y–O"}, {"frequency_cm-1": 429, "symmetry": "B3u", "allowed_in": "infrared", "gruneisen_parameter": 0.71, "slope_cm-1_per_GPa": 5.2, "kinetic_energy_and_motion": "O 91%; stretches Y–O"}, {"frequency_cm-1": 542, "symmetry": "B1g", "allowed_in": "Raman", "gruneisen_parameter": 0.52, "slope_cm-1_per_GPa": 4.8, "kinetic_energy_and_motion": "O 99%; stretches Y–O"}, {"frequency_cm-1": 546, "symmetry": "B2u", "allowed_in": "infrared", "gruneisen_parameter": 0.35, "slope_cm-1_per_GPa": 3.3, "kinetic_energy_and_motion": "O 90%; stretches Y–O"}, {"frequency_cm-1": 548, "symmetry": "B3g", "allowed_in": "Raman", "gruneisen_parameter": 0.51, "slope_cm-1_per_GPa": 4.8, "kinetic_energy_and_motion": "O 99%; stretches Y–O"}, {"frequency_cm-1": 620, "symmetry": "Au", "allowed_in": "neither Raman nor infrared", "gruneisen_parameter": 0.41, "slope_cm-1_per_GPa": 4.4, "kinetic_energy_and_motion": "O 99%; stretches Y–O"}, {"frequency_cm-1": 627, "symmetry": "B2g", "allowed_in": "Raman", "gruneisen_parameter": 0.41, "slope_cm-1_per_GPa": 4.5, "kinetic_energy_and_motion": "O 99%; stretches Y–O"}, {"frequency_cm-1": 685, "symmetry": "B2g", "allowed_in": "Raman", "gruneisen_parameter": 0.19, "slope_cm-1_per_GPa": 2.3, "kinetic_energy_and_motion": "O 91%; bends NO₃ groups"}, {"frequency_cm-1": 685, "symmetry": "Au", "allowed_in": "neither Raman nor infrared", "gruneisen_parameter": 0.19, "slope_cm-1_per_GPa": 2.3, "kinetic_energy_and_motion": "O 91%; bends NO₃ groups"}, {"frequency_cm-1": 686, "symmetry": "Ag", "allowed_in": "Raman", "gruneisen_parameter": 0.13, "slope_cm-1_per_GPa": 1.5, "kinetic_energy_and_motion": "O 92%; bends NO₃ groups"}, {"frequency_cm-1": 690, "symmetry": "B2u", "allowed_in": "infrared", "gruneisen_parameter": 0.25, "slope_cm-1_per_GPa": 3.0, "kinetic_energy_and_motion": "O 91%; bends NO₃ groups"}, {"frequency_cm-1": 717, "symmetry": "B3u", "allowed_in": "infrared", "gruneisen_parameter": 0.07, "slope_cm-1_per_GPa": 0.9, "kinetic_energy_and_motion": "O 95%; bends NO₃ groups"}, {"frequency_cm-1": 719, "symmetry": "B3g", "allowed_in": "Raman", "gruneisen_parameter": 0.1, "slope_cm-1_per_GPa": 1.2, "kinetic_energy_and_motion": "O 95%; bends NO₃ groups"}, {"frequency_cm-1": 722, "symmetry": "B1u", "allowed_in": "infrared", "gruneisen_parameter": 0.14, "slope_cm-1_per_GPa": 1.7, "kinetic_energy_and_motion": "O 95%; bends NO₃ groups"}, {"frequency_cm-1": 725, "symmetry": "B1g", "allowed_in": "Raman", "gruneisen_parameter": 0.16, "slope_cm-1_per_GPa": 2.0, "kinetic_energy_and_motion": "O 95%; bends NO₃ groups"}, {"frequency_cm-1": 823, "symmetry": "B1g", "allowed_in": "Raman", "gruneisen_parameter": 0.02, "slope_cm-1_per_GPa": 0.3, "kinetic_energy_and_motion": "N 76%, O 24%; bends NO₃ groups"}, {"frequency_cm-1": 823, "symmetry": "B3g", "allowed_in": "Raman", "gruneisen_parameter": 0.02, "slope_cm-1_per_GPa": 0.3, "kinetic_energy_and_motion": "N 76%, O 24%; bends NO₃ groups"}, {"frequency_cm-1": 823, "symmetry": "B3u", "allowed_in": "infrared", "gruneisen_parameter": 0.02, "slope_cm-1_per_GPa": 0.3, "kinetic_energy_and_motion": "N 76%, O 24%; bends NO₃ groups"}, {"frequency_cm-1": 823, "symmetry": "B1u", "allowed_in": "infrared", "gruneisen_parameter": 0.02, "slope_cm-1_per_GPa": 0.3, "kinetic_energy_and_motion": "N 76%, O 24%; bends NO₃ groups"}, {"frequency_cm-1": 1044, "symmetry": "B2g", "allowed_in": "Raman", "gruneisen_parameter": 0.31, "slope_cm-1_per_GPa": 5.6, "kinetic_energy_and_motion": "O 93%; stretches N–O"}, {"frequency_cm-1": 1045, "symmetry": "Au", "allowed_in": "neither Raman nor infrared", "gruneisen_parameter": 0.32, "slope_cm-1_per_GPa": 5.7, "kinetic_energy_and_motion": "O 93%; stretches N–O"}, {"frequency_cm-1": 1053, "symmetry": "B2u", "allowed_in": "infrared", "gruneisen_parameter": 0.32, "slope_cm-1_per_GPa": 5.9, "kinetic_energy_and_motion": "O 94%; stretches N–O"}, {"frequency_cm-1": 1064, "symmetry": "Ag", "allowed_in": "Raman", "gruneisen_parameter": 0.25, "slope_cm-1_per_GPa": 4.7, "kinetic_energy_and_motion": "O 95%; stretches N–O symmetrically"}, {"frequency_cm-1": 1211, "symmetry": "B3g", "allowed_in": "Raman", "gruneisen_parameter": 0.37, "slope_cm-1_per_GPa": 7.6, "kinetic_energy_and_motion": "N 74%, O 26%; stretches N–O antisymmetrically"}, {"frequency_cm-1": 1211, "symmetry": "B1g", "allowed_in": "Raman", "gruneisen_parameter": 0.38, "slope_cm-1_per_GPa": 7.9, "kinetic_energy_and_motion": "N 74%, O 26%; stretches N–O antisymmetrically"}, {"frequency_cm-1": 1212, "symmetry": "B1u", "allowed_in": "infrared", "gruneisen_parameter": 0.37, "slope_cm-1_per_GPa": 7.8, "kinetic_energy_and_motion": "N 74%, O 26%; stretches N–O antisymmetrically"}, {"frequency_cm-1": 1214, "symmetry": "B3u", "allowed_in": "infrared", "gruneisen_parameter": 0.38, "slope_cm-1_per_GPa": 7.9, "kinetic_energy_and_motion": "N 74%, O 25%; stretches N–O antisymmetrically"}, {"frequency_cm-1": 1578, "symmetry": "Au", "allowed_in": "neither Raman nor infrared", "gruneisen_parameter": 0.01, "slope_cm-1_per_GPa": 0.1, "kinetic_energy_and_motion": "N 63%, O 37%; stretches N–O antisymmetrically"}, {"frequency_cm-1": 1580, "symmetry": "B2g", "allowed_in": "Raman", "gruneisen_parameter": 0.01, "slope_cm-1_per_GPa": 0.3, "kinetic_energy_and_motion": "N 62%, O 38%; stretches N–O antisymmetrically"}, {"frequency_cm-1": 1596, "symmetry": "B2u", "allowed_in": "infrared", "gruneisen_parameter": 0.08, "slope_cm-1_per_GPa": 2.3, "kinetic_energy_and_motion": "N 63%, O 37%; stretches N–O antisymmetrically"}, {"frequency_cm-1": 1654, "symmetry": "Ag", "allowed_in": "Raman", "gruneisen_parameter": -0.06, "slope_cm-1_per_GPa": -1.6, "kinetic_energy_and_motion": "N 65%, O 35%; stretches N–O antisymmetrically"}], "bulk_modulus_GPa": 58, "percent_change_of_axes_for_1_percent_of_volume": {"a": 0.14, "b": 0.71, "c": 0.15}}, "ground_state": {"method": "r²SCAN+rVV10", "program": "dft", "energy_above_hull_meV_per_atom": 0, "magnetic_order": "none"}, "notes_on_the_results": {"notes": ["A separate calculation of its harmonic spectrum, by frozen waves, found no imaginary mode at its own wavevectors.", "The remaining notes are on the crystal's structure and ground state.", "The crystal's relaxation moved far from the starting structure.", "Only estimates put some other structures of this formula higher, so one may still be lower. They rest partly on a stored DFT result in the DFT code's r²SCAN, shifted by a fit to the scale of the DFT code's r²SCAN+rVV10, and partly on a structure that a learned potential relaxed, and DFT didn't."]}, "run_times": {"this_property": ["r²SCAN+rVV10 relaxation in a fixed cell, 8 runs (24 atoms, 150 k-points): from 10 s (1 step) to 24 s (5 steps) on 16 vCPUs, summing to 2.5 min.", "r²SCAN+rVV10 finite-difference Γ-point phonons with their ground state, 3 runs (24 atoms, 36 k-points): 37 s to 2.5 min each on 16 vCPUs, summing to 4.1 min.", "Together these used 1.7 vCPU-hours."]}}